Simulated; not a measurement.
{"what": "The passage of one Ni atom through monolayer 1H-MoSe₂ with two Se vacancies, one in each face and as close as they can be.", "series": ["Metals through monolayer 1H-MoSe₂ with two Se vacancies, one in each face and as close as they can be (the metal changes)", "Ni through openings in monolayer 1H-MoSe₂ (the opening changes)", "Ni through sheets with two chalcogen vacancies, one in each face and as close as they can be (the sheet changes)"], "method": "Plane-wave PAW DFT in our DFT code, with a smooth cutoff about 480 eV, Gaussian smearing of 0.01 eV, a dipole correction and a search for lower electronic states at each minimum and top. Structures, and every value that names no other method, are from r²SCAN+rVV10 on Γ alone, at its own lattice constant. The values of HSE06+rVV10, rev-vdW-DF2, RPBE are single points at those structures, and not their own minima or saddles. HSE06's rVV10 has our DFT code's own fitted damping. RPBE has no dispersion. Each value under energies includes the change that r²SCAN+rVV10 gave on a Γ-centred 3×3 k-mesh. The periodic cell is neutral, with one guest, and the sheet free-standing, with no substrate, metal film or field. Energies are static, with no zero-point or thermal terms, and with collinear spin and no spin–orbit coupling.", "search": "The learned potential PET-MAD-S 1.6 proposed the structures: it dropped the atom on up to ten spots of each face (or of one, where they're alike) and put it at 16 random places in the sheet, all within 2.5 Å of the defect's middle, and relaxed 13 ways through, of which 1 had its minima relaxed in DFT. The minima and tops given here were then relaxed in r²SCAN+rVV10, with every atom free and the cell fixed, the tops by a climbing elastic band. The atom was also dropped into the widest channel in r²SCAN+rVV10 itself. The path is the lowest over all those hops, which may be joined through copies by symmetry. Hops that looked far lower than the highest weren't climbed. No path was tried on which the atom stays behind in place of one of the sheet's, so a lower route may exist.", "lab_check": "The barriers are unchecked, as we found no measured one for a metal's passage through a known opening. Against related measurements, mostly on supported sheets or bulk crystals, r²SCAN+rVV10 missed two of our marks. Taking a top under the free atom's energy plus 0.3 eV as passable, it gave 4 of 5 reported outcomes (3 of them inferred with DFT's help), but not the only one that was blocked, Au at bilayer silica. For K on graphene it gave a binding 46% (0.46 eV) stronger, and a height just over 7% lower, than those on graphite, against marks of 25% and 7%. It met our marks on 6 bond lengths in graphene's holes (1.2% off on average; 4 are EXAFS fits of N-doped carbon powders) and on adatoms' sites and magnetism (5 of 6 right, but not Co's site).", "known_errors": "The search can miss a lower path or minimum. A second one, with other random starts and twice the effort, moved 5 of 58 random cases' barriers by over 0.1 eV: one down by 0.4 eV (53%), and four up by 8 to 14%. Another learned potential led DFT to a barrier over 0.1 eV lower in 2 of 27 (by 4 to 5%), and to such a deeper minimum in 1 of 28 (by 7% of its binding). Cells about twice as large moved 10 barriers by 0.05 eV on average (1.5% of their mean, but 45% of the smallest), and their binding energies by up to 7%, though the cases that depend most on the k-mesh weren't among them. In 4 cases VASP, on the same structures, differed by up to 0.02 eV in the barrier (at most 8%) and up to 0.13 eV in the binding energy (29% of that one).", "definitions": "A minimum counts if the guest has pulled none of the sheet's atoms from its place and lies within 3.3 Å of the defect's axis, or else only where no other was found. A landing is the lowest such one that an atom dropped from that side relaxed into, which can lie within the sheet, or at which the proposed paths stopped at over 2.2 Å from the middle on that side, if the way from there has the same top. A barrier is the path's top over that landing, so it leaves out the energy to get away again afterwards. The binding energy is the free atom's and the empty sheet's, less that of the deepest minimum that counts, which needn't lie on the path. A height is over the sheet's middle plane, as that lies about the atom. The solid metal is fcc Ni.", "doubts": ["Some of these results are doubtful; see the notes after them."], "empty_sheet": {"cell": "Mo27Se52", "unstrained_lattice_constant_A": 3.304, "faces_are_alike": true, "widest_straight_channel_radius_to_the_nuclei_A": 1.78, "cell_moment_muB": {"r²SCAN+rVV10": 0.0, "HSE06+rVV10": 0.0, "rev-vdW-DF2": 0.0, "RPBE": 0.0}, "highest_filled_and_lowest_empty_level_from_the_upper_vacuum_eV": {"r²SCAN+rVV10": [-5.6, -4.43], "HSE06+rVV10": [-5.84, -4.25]}, "about": "This is the lowest form that was found from starts near the plain cut. One whose atoms have hopped to other sites could be lower.", "largest_move_as_the_opening_relaxed_A": 0.28}, "free_atom_moment_muB": {"r²SCAN+rVV10": 2.0, "HSE06+rVV10": 2.0, "rev-vdW-DF2": 2.0, "RPBE": 2.0}, "energies": {"barrier_from_above_eV": {"r²SCAN+rVV10": 1.36, "HSE06+rVV10": 1.57, "rev-vdW-DF2": 1.38, "RPBE": 1.63}, "binding_energy_eV": {"r²SCAN+rVV10": 3.89, "HSE06+rVV10": 3.19, "rev-vdW-DF2": 4.12, "RPBE": 3.33}, "top_over_the_free_atom_eV": {"r²SCAN+rVV10": -2.53, "HSE06+rVV10": -1.62, "rev-vdW-DF2": -2.74, "RPBE": -1.7}, "deepest_minimum_over_the_solid_metal_eV": {"r²SCAN+rVV10": 0.95}, "top_over_the_solid_metal_eV": {"r²SCAN+rVV10": 2.31}, "deepest_minimum_over_an_adatom_on_the_perfect_sheet_eV": {"r²SCAN+rVV10": -1.05, "HSE06+rVV10": -1.21, "rev-vdW-DF2": -1.11, "RPBE": -1.07}, "top_over_an_adatom_on_the_perfect_sheet_eV": {"r²SCAN+rVV10": 0.31, "HSE06+rVV10": 0.35, "rev-vdW-DF2": 0.27, "RPBE": 0.56}}, "agreement": {"barrier_from_above": "The 4 functionals span 0.27 eV (20% of r²SCAN+rVV10's value), and agree on the sign.", "binding_energy": "The 4 functionals span 0.93 eV (24% of r²SCAN+rVV10's value), and agree on the sign.", "top_over_the_free_atom": "The 4 functionals span 1.12 eV (44% of r²SCAN+rVV10's value), and agree on the sign."}, "rates": {"about": "log₁₀ of the passages a second of an atom at the upper landing, by Arrhenius's law with an assumed, and not calculated, attempt frequency of 10¹³ per second. It leaves out getting away on the far side, and the atom's leaving by easier ways.", "at_100_C": {"r²SCAN+rVV10": -5.4, "HSE06+rVV10": -8.2, "rev-vdW-DF2": -5.6, "RPBE": -9.0, "spread_in_decades": 3.6}, "at_400_C": {"r²SCAN+rVV10": 2.8, "HSE06+rVV10": 1.2, "rev-vdW-DF2": 2.7, "RPBE": 0.8, "spread_in_decades": 2.0}}, "landing_from_above": {"height_A": 1.77, "nearest_neighbours_A": {"Mo": [2.46, 2.46, 2.47]}, "guest_hirshfeld_moment_muB": 0.0, "guest_bader_charge_e": -0.03, "largest_move_of_a_sheet_atom_A": 0.09, "cell_moment_muB": {"r²SCAN+rVV10": 0.0, "HSE06+rVV10": 0.0, "rev-vdW-DF2": 0.0, "RPBE": 0.0}, "highest_filled_and_lowest_empty_level_from_the_upper_vacuum_eV": {"r²SCAN+rVV10": [-5.43, -4.28], "HSE06+rVV10": [-5.69, -4.09]}}, "top_of_the_path": {"height_A": 0.47, "nearest_neighbours_A": {"Mo": [2.2, 2.2, 2.22]}, "guest_hirshfeld_moment_muB": 0.0, "guest_bader_charge_e": -0.51, "sheet_bonds_opened": ["Mo–Mo from 2.82 to 3.88 Å", "Mo–Mo from 2.82 to 3.67 Å", "Mo–Mo from 2.82 to 3.67 Å"], "largest_move_of_a_sheet_atom_A": 0.58, "cell_moment_muB": {"r²SCAN+rVV10": 0.0, "HSE06+rVV10": 2.0, "rev-vdW-DF2": 0.0, "RPBE": 0.0}, "about_the_moments": "On the finer k-mesh r²SCAN+rVV10 gives the cell 2.0 μB, so these moments, and the splitting of any levels, come partly from the coarser one.", "highest_filled_and_lowest_empty_level_from_the_upper_vacuum_eV": {"r²SCAN+rVV10": [-5.18, -4.81], "HSE06+rVV10": [-5.58, -4.72]}, "energy_of_bending_the_sheet_alone_eV": 2.39}, "path": {"about": "From above to below, in r²SCAN+rVV10, without the finer mesh. Energies count from the landing from above, and the images' include the smearing's entropy.", "steps": [{"minimum_eV": 0.0, "height_A": 1.77, "nearest_neighbours_A": {"Mo": [2.46, 2.46, 2.47]}}, {"hop": "climbed", "top_eV": 1.37, "images_height_A": [1.77, 1.54, 1.08, 0.47, -0.27, -1.27, -1.77], "images_eV": [0.0, 0.29, 1.09, 1.37, 1.22, 0.86, 0.0], "images_cell_moment_muB": [0.0, 0.0, 2.0, 0.0, 0.0, 0.0, 0.0]}, {"minimum_eV": 0.0, "height_A": -1.77, "nearest_neighbours_A": {"Mo": [2.46, 2.46, 2.47]}}], "crosses_this_far_from_the_axis_A": 0.1}, "structures": {"about": "Cartesian positions in Å, from r²SCAN+rVV10, of the guest and of 24 of the sheet's atoms about its way.", "cell": [[14.866, 8.583, 0.0], [-14.866, 8.583, 0.0], [0.0, 0.0, 17.0]], "empty": ["Mo 3.24 -1.87 0.00", "Mo 1.41 0.81 0.00", "Se 3.15 0.02 1.65", "Se 3.15 0.02 -1.65", "Mo 4.89 0.96 0.00", "Mo -1.41 0.81 0.00", "Mo -3.28 3.76 0.00", "Se -1.59 2.72 1.65", "Se -1.59 2.72 -1.65", "Mo 0.00 3.74 0.00", "Se 1.59 2.72 1.65", "Se 1.59 2.72 -1.65", "Mo 3.28 3.76 0.00", "Mo -1.62 -4.72 0.00", "Mo -3.24 -1.87 0.00", "Se -1.56 -2.74 1.65", "Se -1.56 -2.74 -1.65", "Mo 1.62 -4.72 0.00", "Mo 0.00 -1.63 0.00", "Se 1.56 -2.74 1.65", "Se 1.56 -2.74 -1.65", "Mo -4.89 0.96 0.00", "Se -3.15 0.02 1.65", "Se -3.15 0.02 -1.65"], "landing_from_above": ["Ni 0.00 0.00 1.77", "Mo 3.25 -1.88 0.00", "Mo 1.49 0.86 0.00", "Se 3.18 0.01 1.66", "Se 3.19 0.01 -1.66", "Mo 4.90 0.95 0.00", "Mo -1.49 0.86 0.00", "Mo -3.28 3.77 0.00", "Se -1.60 2.75 1.66", "Se -1.60 2.76 -1.66", "Mo 0.00 3.76 0.00", "Se 1.60 2.75 1.66", "Se 1.60 2.76 -1.66", "Mo 3.28 3.77 0.00", "Mo -1.63 -4.72 0.00", "Mo -3.25 -1.88 0.00", "Se -1.58 -2.76 1.66", "Se -1.59 -2.76 -1.66", "Mo 1.63 -4.72 0.00", "Mo 0.00 -1.72 0.00", "Se 1.58 -2.76 1.66", "Se 1.59 -2.76 -1.66", "Mo -4.90 0.95 0.00", "Se -3.18 0.01 1.66", "Se -3.19 0.01 -1.66"], "top_of_the_path": ["Ni 0.00 0.10 0.48", "Mo 3.25 -1.86 0.01", "Mo 1.94 1.04 0.02", "Se 3.38 0.01 1.73", "Se 3.35 0.00 -1.72", "Mo 5.01 0.93 0.00", "Mo -1.94 1.04 0.02", "Mo -3.31 3.84 0.00", "Se -1.68 2.85 1.70", "Se -1.66 2.85 -1.68", "Mo 0.00 3.73 0.02", "Se 1.68 2.85 1.70", "Se 1.66 2.85 -1.68", "Mo 3.31 3.84 0.00", "Mo -1.68 -4.77 0.00", "Mo -3.25 -1.86 0.01", "Se -1.64 -2.86 1.70", "Se -1.64 -2.84 -1.68", "Mo 1.68 -4.77 0.00", "Mo 0.00 -2.08 0.02", "Se 1.64 -2.86 1.70", "Se 1.64 -2.84 -1.68", "Mo -5.01 0.93 0.00", "Se -3.38 0.01 1.73", "Se -3.35 0.00 -1.72"]}, "notes_on_the_results": {"doubts": ["The top is a crossing of two electronic states, and not a smooth saddle. Other functionals would put that crossing elsewhere, so their single points there are probably too low."]}, "run_times": ["relaxation with r²SCAN+rVV10 in our DFT code (3 atoms): 7 s on 8 vCPUs (AMD EPYC).", "starting structures, relaxed by the learned potential PET-MAD-S 1.6 (79 atoms): 41 s on 4 vCPUs (AMD EPYC).", "r²SCAN+rVV10 relaxations in our DFT code, with searches for lower electronic states, 18 runs (79 to 80 atoms): 153 to 1,008 s each on 16 vCPUs (AMD EPYC).", "a search for resting places and paths, by the learned potential PET-MAD-S 1.6 (80 atoms): 1,351 s on 8 vCPUs (AMD EPYC).", "r²SCAN+rVV10 climbing elastic band in our DFT code, with a search for lower electronic states at its top, 2 runs (80 atoms): 1,919 to 6,987 s each on 16 vCPUs (AMD EPYC).", "single points in our DFT code, with searches for lower electronic states, by r²SCAN+rVV10, rev-vdW-DF2, RPBE, 4 runs (1 to 80 atoms): 107 to 2,084 s each on 16 vCPUs (AMD EPYC).", "HSE06+rVV10 single point in our DFT code, started from r²SCAN+rVV10's, with searches for lower electronic states, 4 runs (1 to 80 atoms): 30 to 118 s each on one H200.", "single points in our DFT code, with searches for lower electronic states, by r²SCAN+rVV10 (79 atoms): 521 s on 16 vCPUs (AMD EPYC).", "r²SCAN+rVV10 relaxation of the solid metal in our DFT code (1 atoms): 8 s on 8 vCPUs (AMD EPYC)."]}